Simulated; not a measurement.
{"step": "Si–Si + H₂ → Si–H + H–Si", "site": "a vacancy of O", "place": "1.1 Å into the amorphous SiO₂ from interface 2, the N face, (000-1), of GaN under SiO₂", "stack": "SiO₂ on the polar faces of GaN", "series": ["the reactions of one O vacancy (at O246, a vacancy of O) in a stack of SiO₂ on the polar faces of GaN, by the reagent", "the step Si–Si + H₂ → Si–H + H–Si, at the O vacancy of amorphous SiO₂ in a stack of SiO₂ on the polar faces of GaN, by its depth at interface 2, the N face, (000-1), of GaN under SiO₂"], "model": "The clean cell has 266 atoms and is 11.5 × 11.5 Å in the plane. It repeats 12 Å of GaN and 13 Å of amorphous SiO₂, with no vacuum. In the plane the GaN has r²SCAN's lattice constant (a = 3.184 Å). The film is one small, fully bonded network of about 2.3 g/cm³, which stands in for the glass. Interface 1 has 12 Ga–O bonds to the film. Interface 2 has seven N–Si and four N–Ga bonds to the film, with four Ga atoms in the film beside it. Both faces' bonding was chosen by counting electrons, to fill every bond and to offset the crystal's polarisation. The cell has one threefold Ga atom and three threefold O atoms. The cell is one of 48 networks that were annealed by switching bonds under a model of springs, with six H atoms on chosen sorts of site. The learned potential PET-MAD relaxed the lowest, and r²SCAN chose among eight for a low energy, a clean gap, a small field in the channel and a usual density. The cell was aged until 47 anneals and pushes with PET-MAD proposed nothing that r²SCAN put 0.01 eV lower. r²SCAN then relaxed its atoms and its period. A real interface has many local structures, and this is only one.", "method": "Plane-wave PAW DFT in our DFT code, with waves that fade out about a cutoff of 510 eV and end at 561, the one k-point (¼, ¼, ¼) and 0.01 eV of Gaussian smearing. A model of springs sketched routes for this step, with its possible partners and the sides from which they meet. PET-MAD and another learned potential followed those, and proposed 2 routes. The meta-GGA r²SCAN took a single point at each one's top, and relaxed the ends of the lowest 1, with all atoms free in a fixed lattice. It ran a climbing-image nudged elastic band of five inner images on 1 of them. The screened hybrid HSE06 then relaxed that route's ends and band again. The values in the double range-separated hybrid HISS are single points on HSE06's structures. The values in r²SCAN+rVV10 and the GGA RPBE are single points on r²SCAN's structures. The periodic images of each stage's fitted dipole are removed by this study's own model of layered dielectrics. Every functional's start, top and end were solved with a search for lower electronic states. This is one step at one site of one model, and another mechanism can be lower. The energies have no vibrations, tunnelling or temperature.", "known_errors": "Against 10 measured activation energies of H₂'s reaction with dangling bonds and of the H's loss, with zero-point terms, HSE06 was 0.35 eV off on average (16% of their size). That missed our marks, but beat predicting no change between like cases. The others' mean misses were: HISS 0.36 eV (17%), r²SCAN 0.39 eV (18%). At the Si and Ge of a channel, its barriers counted from H₂ in the gas were on average 0.33 eV too low (21%), and its energies to free an H atom 0.48 eV too high (18%). Some of the measured barriers count from H₂ dissolved in the oxide, which could move that first error by 0.1 eV (6%) either way. Those are all in Si, SiGe, SiC or SiO₂, and no other material's, passivant's or step's energy was checked. In 162 cases drawn at random, a wider search from another seed found a top over 0.1 eV lower in r²SCAN for 11, by up to 1.05 eV (65% of its barrier). In 124 cases, VASP's r²SCAN barrier on the same structures differed by 0.01 eV on average (0.9%). A site alone was relaxed once from the clean stack's structure, with no search for lower forms. ", "conventions": "The reaction energy is the end's less the start's. Each is this route's own local minimum, with the reactants or the products side by side, and their lowest form can lie well under it. Atoms keep their numbers in the clean stack, but for added ones and the site's own H, which follow those, and z runs across the layers. Each near atom is given in one periodic image, so a bond may cross the cell's edge. An IAO charge is an atom's charge in our DFT code's intrinsic atomic orbitals.", "bonds_in_HSE06": {"broken": ["Si206–Si209", "H267–H268"], "formed": ["Si206–H268", "Si209–H267"]}, "barrier_eV": {"HSE06": 2.53, "HISS": 2.68, "r²SCAN": 2.45, "r²SCAN+rVV10": 2.45, "RPBE": 2.55}, "reverse_barrier_eV": {"HSE06": 1.86, "HISS": 2.09, "r²SCAN": 1.79, "r²SCAN+rVV10": 1.77, "RPBE": 1.6}, "reaction_energy_eV": {"HSE06": 0.66, "HISS": 0.59, "r²SCAN": 0.66, "r²SCAN+rVV10": 0.67, "RPBE": 0.95}, "eV over the neutral site alone and H₂ in the gas": {"start": {"HSE06": 0.04, "HISS": 0.01, "r²SCAN": -0.02, "r²SCAN+rVV10": -0.11, "RPBE": 0.2}, "top": {"HSE06": 2.56, "HISS": 2.68, "r²SCAN": 2.44, "r²SCAN+rVV10": 2.34, "RPBE": 2.75}, "end": {"HSE06": 0.7, "HISS": 0.59, "r²SCAN": 0.64, "r²SCAN+rVV10": 0.56, "RPBE": 1.15}}, "agreement_of_the_functionals": {"spread_of_the_barrier": "0.23 eV, or 9% of HSE06's barrier", "all_give_the_reaction_energy_one_sign": true}, "paths": {"HSE06": {"distance_along_it_angstrom": [0.0, 1.13, 2.48, 4.43, 5.48, 6.43, 7.35], "uncorrected_energy_eV": [0.0, 0.02, 0.08, 0.89, 2.53, 0.87, 0.66], "lengths_angstrom": {"Si206–Si209": [2.37, 2.37, 2.37, 2.45, 2.75, 3.21, 3.3], "Si206–H268": [2.91, 3.11, 2.89, 2.49, 1.86, 1.44, 1.41], "Si209–H267": [3.46, 3.36, 2.82, 2.19, 1.66, 1.48, 1.47], "H267–H268": [0.74, 0.74, 0.74, 0.75, 1.05, 1.73, 1.61]}}, "r²SCAN": {"distance_along_it_angstrom": [0.0, 1.05, 2.32, 3.44, 4.53, 5.46, 6.4], "uncorrected_energy_eV": [0.0, 0.04, 0.22, 0.8, 2.45, 0.88, 0.66], "lengths_angstrom": {"Si206–Si209": [2.38, 2.37, 2.39, 2.44, 2.75, 3.2, 3.31], "Si206–H268": [2.88, 2.84, 2.89, 2.48, 1.86, 1.44, 1.41], "Si209–H267": [3.44, 2.93, 2.59, 2.2, 1.67, 1.48, 1.47], "H267–H268": [0.74, 0.74, 0.74, 0.75, 1.07, 1.71, 1.61]}}}, "hydrogen's_vibrations_in_r²SCAN": {"moving_atoms_with_all_others_held": ["H267", "H268"], "harmonic_modes_per_cm": {"start": [101, 200, 222, 324, 369, 4398], "top": ["1207i", 651, 1122, 1162, 1637, 1866], "end": [624, 757, 896, 1159, 2229, 2656], "H₂ in the gas": [4437]}, "zero_point_energy_to_add_eV": {"barrier": {"H": 0.051, "D": 0.036}, "top_over_H₂_in_the_gas": {"H": 0.12, "D": 0.09}, "reverse_barrier": {"H": -0.117, "D": -0.083}, "reaction_energy": {"H": 0.168, "D": 0.119}}}, "rates": {"about": "Estimates as (kT/h) exp(−barrier/kT), with any zero-point term above, and with no entropy or tunnelling. They are for atoms that already lie as at that end, so the supply of a reactant isn't in them. A barrier under 0.15 eV has none, nor has a path with no top between its ends, or an end that is held or that lies over a dip. The isotope ratio is from the harmonic partition functions of the modes above. An error of 0.1 eV is a factor of 18 at 125 °C, and of 6 at 400 °C.", "forward at 125 °C": {"log10_per_second": {"HSE06": -19.8, "HISS": -21.7, "r²SCAN": -18.7, "r²SCAN+rVV10": -18.7, "RPBE": -20.0}, "spread_in_decades": 3.0, "rate_over_that_with_D_for_every_moving_H": 1.7}, "forward at 400 °C": {"log10_per_second": {"HSE06": -6.2, "HISS": -7.3, "r²SCAN": -5.6, "r²SCAN+rVV10": -5.6, "RPBE": -6.3}, "spread_in_decades": 1.7, "rate_over_that_with_D_for_every_moving_H": 1.9}, "reverse at 125 °C": {"log10_per_second": {"HSE06": -9.1, "HISS": -12.1, "r²SCAN": -8.3, "r²SCAN+rVV10": -8.0, "RPBE": -5.9}, "spread_in_decades": 6.2, "rate_over_that_with_D_for_every_moving_H": 3.0}, "reverse at 400 °C": {"log10_per_second": {"HSE06": 0.1, "HISS": -1.6, "r²SCAN": 0.6, "r²SCAN+rVV10": 0.8, "RPBE": 2.0}, "spread_in_decades": 3.6, "rate_over_that_with_D_for_every_moving_H": 2.1}}, "electrons_in_HSE06": {"gap of GaN, eV": 3.21, "start": {"iao_charges": {"H267": 0.01, "H268": 0.0, "Si206": 1.24, "Si209": 1.32}, "localised orbitals over the valence edge of GaN": [{"eV": 0.39, "spin": "both", "filling": 1.0, "largest_shares": {"Si206": 0.2, "O170": 0.18, "Si209": 0.17, "O160": 0.09}}]}, "top": {"iao_charges": {"H267": -0.12, "H268": 0.04, "Si206": 1.2, "Si209": 1.45}, "localised orbitals over the valence edge of GaN": [{"eV": 1.63, "spin": "both", "filling": 1.0, "largest_shares": {"H267": 0.24, "Si206": 0.19, "H268": 0.15, "O160": 0.06}}]}, "end": {"iao_charges": {"H267": -0.21, "H268": -0.19, "Si206": 1.47, "Si209": 1.47}, "localised orbitals over the valence edge of GaN": [{"eV": 0.06, "spin": "both", "filling": 1.0, "largest_shares": {"H267": 0.21, "H268": 0.17, "O162": 0.13, "O160": 0.11}}]}}, "ends_in_HSE06": {"start": [{"atom": "H267", "bonds_angstrom": {"H268": 0.744}}, {"atom": "H268", "bonds_angstrom": {"H267": 0.744}}, {"atom": "Si206", "bonds_angstrom": {"O160": 1.574, "O251": 1.667, "N11": 1.798, "Si209": 2.371}, "bond_angles_degrees": [100.7, 103.1, 103.7, 106.4, 115.2, 125.3]}, {"atom": "Si209", "bonds_angstrom": {"O170": 1.591, "O162": 1.592, "N5": 1.819, "Si206": 2.371}, "bond_angles_degrees": [95.8, 99.5, 104.9, 112.4, 113.0, 130.5]}], "end": [{"atom": "H267", "bonds_angstrom": {"Si209": 1.471}}, {"atom": "H268", "bonds_angstrom": {"Si206": 1.413}}, {"atom": "Si206", "bonds_angstrom": {"H268": 1.413, "O160": 1.563, "O251": 1.642, "N11": 1.773}, "bond_angles_degrees": [102.5, 105.6, 106.4, 106.4, 114.5, 119.8]}, {"atom": "Si209", "bonds_angstrom": {"H267": 1.471, "O170": 1.585, "O162": 1.603, "N5": 1.816}, "bond_angles_degrees": [97.4, 105.5, 108.0, 110.6, 113.7, 120.4]}]}, "near_atoms_in_HSE06_angstrom": {"start": {"H268": [1.32, 0.57, -2.0], "H267": [0.96, -0.04, -2.22], "Si209": [-0.17, -1.17, 0.85], "Si206": [1.47, 0.54, 0.91], "O249": [-1.03, 1.84, -0.82], "O170": [0.77, -2.28, 0.21], "O160": [1.32, 1.97, 0.27], "Si179": [-1.97, 1.88, 0.52], "O162": [-1.64, -1.17, 0.24], "O251": [2.82, -0.32, 0.44], "N5": [-0.42, -1.41, 2.64], "O164": [-3.3, 1.0, 0.37], "N6": [-1.38, 1.64, 2.31], "N11": [1.75, 0.8, 2.67], "Ga161": [-3.38, -0.82, 0.68], "Ga21": [-1.78, -0.12, 3.19], "Ga23": [1.35, -1.0, 3.34], "O210": [-1.89, 1.06, -3.11], "Ga169": [2.46, -2.78, 0.68], "Ga24": [0.4, 2.14, 3.13], "Ga157": [1.39, 3.74, 0.56], "Si192": [4.36, 0.21, 0.69], "O215": [-0.12, -1.14, -4.35], "O236": [-0.16, 3.1, -3.22], "O255": [4.1, 1.78, 0.55], "Ga18": [-0.88, -3.17, 3.32], "H175": [-2.66, -3.79, 1.74], "Ga27": [3.53, 1.36, 3.25], "O232": [2.42, -0.52, -4.58]}, "top, those over 0.1 Å from the start": {"H268": [0.0, 0.0, 0.0], "H267": [-0.67, -0.48, -0.65], "Si209": [-0.37, -1.41, 0.69], "O249": [-0.94, 2.03, -0.76], "O170": [0.83, -2.24, 0.1], "O160": [1.47, 1.99, 0.23], "O162": [-1.86, -1.99, 0.49], "O164": [-3.01, 0.73, 0.26], "Ga161": [-3.39, -1.02, 0.7], "O210": [-1.88, 1.14, -3.0]}, "end, those over 0.1 Å from the start": {"H268": [0.53, 0.08, 0.64], "H267": [-1.01, -0.22, 0.26], "Si209": [-0.62, -1.55, 0.76], "Si206": [1.75, 0.75, 0.87], "O249": [-0.95, 1.95, -0.77], "O170": [0.72, -2.1, 0.12], "O160": [1.61, 2.13, 0.14], "Si179": [-1.94, 1.76, 0.53], "O162": [-2.01, -2.29, 0.49], "O251": [2.94, -0.28, 0.42], "O164": [-3.12, 0.71, 0.28], "Ga161": [-3.42, -1.08, 0.68], "Ga23": [1.3, -0.97, 3.24], "Ga169": [2.34, -2.74, 0.67], "Ga157": [1.47, 3.87, 0.53], "Si192": [4.46, 0.23, 0.71]}}, "run_times": ["r²SCAN relaxation in our DFT code (266 atoms): 59 s on 16 vCPUs (AMD EPYC).", "r²SCAN single point with a search for lower states in our DFT code, 5 runs (265 to 267 atoms): 203 to 853 s each on 16 vCPUs (AMD EPYC, Intel Xeon).", "sketches of the reaction's routes from a model of springs: 5 s on 2 vCPUs (AMD EPYC).", "searches for saddles and their ends with a learned potential, and not DFT (267 atoms): 24 s on one shared H100.", "r²SCAN single point in our DFT code, 2 runs (267 atoms): 111 to 135 s each on 16 vCPUs (Intel Xeon).", "r²SCAN relaxation of a reaction's end in our DFT code, 3 runs (265 to 267 atoms): 130 to 281 s each on 16 vCPUs (AMD EPYC, AMD EPYC 9755, Intel Xeon).", "search of the reaction's routes with the learned potential PET-MAD (267 atoms): 1,115 s on 16 vCPUs (AMD EPYC).", "r²SCAN elastic band in our DFT code (267 atoms): 1,792 s on 16 vCPUs (Intel Xeon 6975P-C).", "HSE06 relaxation in our DFT code (266 atoms): 371 s on 16 vCPUs (AMD EPYC).", "HSE06 single point with a search for lower states in our DFT code (266 atoms): 41 s on one H200.", "HSE06 relaxation of a reaction's end in our DFT code, 2 runs (267 atoms): 374 to 1,275 s each on 16 vCPUs (Intel Xeon).", "HSE06 elastic band in our DFT code (267 atoms): 6,528 s on 32 vCPUs (Intel Xeon).", "HSE06 single point with a search for lower states in our DFT code, 4 runs (265 to 267 atoms): 39 to 41 s each on one H100.", "HSE06 relaxation of a reaction's end in our DFT code (265 atoms): 20 s on one H100.", "HISS single point with a search for lower states in our DFT code, 4 runs (265 to 267 atoms): 54 to 59 s each on one H100.", "HISS single point with a search for lower states in our DFT code (266 atoms): 93 s on one H200.", "RPBE single point with a search for lower states in our DFT code, 5 runs (265 to 267 atoms): 106 to 327 s each on 16 vCPUs (AMD EPYC, AMD EPYC 9R45, Intel Xeon, Intel Xeon Platinum 8488C).", "r²SCAN+rVV10 single point with a search for lower states in our DFT code, 5 runs (265 to 267 atoms): 152 to 378 s each on 16 vCPUs (AMD EPYC, Intel Xeon).", "r²SCAN displacements of hydrogen in our DFT code, 3 runs (267 atoms): 787 to 2,037 s each on 16 vCPUs (Intel Xeon)."]}